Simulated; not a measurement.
{"formula": "CsRbGeOS2", "space_group": "C2/m", "property": "spin–orbit splittings at the band edges", "method": {"name": "r²SCAN with spin–orbit coupling", "program": "dft", "known_error": "In our tests on 11 semiconductors with no atom heavier than tellurium, r²SCAN's split-off energies were typically 5% under the measured ones (in Carrier and Wei, arXiv:cond-mat/0403409), while its gaps are usually too narrow, and its spin splittings have had only one test against measurement (Sakano et al., arXiv:1205.3005)."}, "notes": ["The bands, and so the gap, were made self-consistent with spin–orbit coupling, with no atom moved.", "The crystal has an inversion, which with time reversal keeps every level twofold, so no band's spins are split.", "Coordinates of k are in the reciprocal axes of the conventional cell.", "The remaining notes are on the crystal's structure and ground state.", "The gap in r²SCAN+rVV10 is typically 20 to 30% too narrow, by our tests."], "values": {"r²SCAN_gap_without_the_coupling_eV": 3.42, "r²SCAN_gap_with_the_coupling_eV": 3.42, "valence_top_at": "zone-boundary point k = (1, 0, 0)", "conduction_bottom_at": "Γ", "valence_spin_splitting_meV": 0, "valence_spin_splitting_coefficient_α_eV_Å": 0, "conduction_spin_splitting_meV": 0, "conduction_spin_splitting_coefficient_α_eV_Å": 0}, "structure": {"cell": {"a": 13.896, "b": 6.836, "c": 9.489, "beta": 128.85}, "sites": [["Cs", "4i", 0.0624, 0, 0.3049], ["Rb", "4i", 0.3112, 0, 0.2024], ["Ge", "4i", 0.3925, 0, 0.833], ["O", "4g", 0, 0.3135, 0], ["S", "4i", 0.2182, 0, 0.7828], ["S", "4i", 0.3893, 0, 0.6033]], "relaxed_in": "r²SCAN+rVV10", "starting_structure": "a calculated one from the Open Quantum Materials Database"}, "ground_state": {"method": "r²SCAN+rVV10", "program": "dft", "energy_above_hull_meV_per_atom": 13, "magnetic_order": "none"}, "notes_on_the_results": {"notes": ["Without the coupling, neither edge is a threefold level that lies clear of the other bands, so no split-off energy is given."]}, "run_times": {"this_property": ["r²SCAN single point, 2 runs (12 atoms): 10 s (36 k-points) and 20 s (120 k-points) on 4 vCPUs (Intel Xeon).", "r²SCAN single point with band energies (12 atoms, 36 k-points, bands at 61 k-points): 5 s on 16 vCPUs (AMD EPYC).", "r²SCAN single point with band energies (12 atoms, 36 k-points, bands at 10 k-points): 12 s on 4 vCPUs (Intel Xeon).", "r²SCAN+SOC single point with band energies (12 atoms, 36 k-points, with a search for the band edges over many further k-points): 14 s on 16 vCPUs (AMD EPYC).", "Together these used 7.9 vCPU-minutes."]}}